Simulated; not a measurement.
{"material": "YPd2Si2", "structure_type": "ThCr2Si2 type", "space_group": "I4/mmm (139)", "method": "Plane-wave PAW DFT, on a perfect, fully ordered crystal. r²SCAN, PBEsol and RPBE each relaxed it at 0 K within its space group, and searched its primitive cell for a lower electronic or magnetic state. Each keeps its own lattice. The main method is r²SCAN, whose lattice and moments any further method takes, with no such search. Spin–orbit coupling is left out unless it's named. The linearised Boltzmann equation was solved with harmonic phonons and their couplings from density-functional perturbation theory. It leaves out thermal expansion, anharmonicity, defects, and scattering by other electrons or by spins. A mean resistivity is that of the mean conductivity. A mean free path is the Fermi surface's ρλ over the resistivity, unless it's weighted by the current.", "lab_check": "This method missed its lab check. At room temperature the main method differed from the measured phonon-limited resistivities of 10 compounds by a factor of 1.6 on average (7 too low). Studies of one compound can differ by 70%. It differed from 16 less certain values, most of which include defects' resistance, by a factor of 1.9 on average (15 too low).", "conventional_cell_by_method": {"r²SCAN": {"a_A": 4.1348, "c_A": 9.9264}, "PBEsol": {"a_A": 4.0952, "c_A": 9.9142}, "RPBE": {"a_A": 4.1858, "c_A": 10.04}}, "primitive_cell_in_r²SCAN": {"vectors_A": [[-2.0674, 2.0674, 4.9632], [2.0674, -2.0674, 4.9632], [2.0674, 2.0674, -4.9632]], "fractional_sites": [["Y", 0.0, 0.0, 0.0], ["Si", 0.6171, 0.6171, 0.0], ["Si", 0.3829, 0.3829, 0.0], ["Pd", 0.75, 0.25, 0.5], ["Pd", 0.25, 0.75, 0.5]]}, "by_method": {"r²SCAN": {"resistivity_uohm_cm": {"295 K": {"along a": 20.8, "along c": 8.59, "mean": 14.1}, "373 K": {"along a": 26.9, "along c": 11.2, "mean": 18.3}, "673 K": {"along a": 49.8, "along c": 21.4, "mean": 34.5}}, "at_295_K": {"mean_free_path_nm": {"along a": 7.18, "along c": 8.8}, "current_weighted_mean_free_path_nm": {"along a": 8.28, "along c": 9.48}}, "on_the_0_K_Fermi_surface": {"electron_phonon_coupling": 0.381, "transport_coupling": {"along a": 0.439, "along c": 0.382}, "log_mean_phonon_meV": 16.9, "squared_plasma_energy_eV2": {"along a": 22.3, "along c": 48.2}}}, "PBEsol": {"resistivity_uohm_cm": {"295 K": {"along a": 21.6, "along c": 8.96, "mean": 14.7}, "373 K": {"along a": 27.9, "along c": 11.7, "mean": 19.1}, "673 K": {"along a": 51.5, "along c": 22.1, "mean": 35.7}}, "at_295_K": {"mean_free_path_nm": {"along a": 6.63, "along c": 8.31}, "current_weighted_mean_free_path_nm": {"along a": 7.92, "along c": 9.09}}, "on_the_0_K_Fermi_surface": {"electron_phonon_coupling": 0.386, "transport_coupling": {"along a": 0.44, "along c": 0.38}, "log_mean_phonon_meV": 16.3, "squared_plasma_energy_eV2": {"along a": 21.3, "along c": 45.9}}}, "RPBE": {"resistivity_uohm_cm": {"295 K": {"along a": 22.7, "along c": 9.33, "mean": 15.4}, "373 K": {"along a": 29.3, "along c": 12.1, "mean": 19.9}, "673 K": {"along a": 54.2, "along c": 23.1, "mean": 37.4}}, "at_295_K": {"mean_free_path_nm": {"along a": 6.7, "along c": 8.26}, "current_weighted_mean_free_path_nm": {"along a": 7.68, "along c": 8.83}}, "on_the_0_K_Fermi_surface": {"electron_phonon_coupling": 0.377, "transport_coupling": {"along a": 0.428, "along c": 0.376}, "log_mean_phonon_meV": 15.9, "squared_plasma_energy_eV2": {"along a": 20.2, "along c": 44.2}}}, "r²SCAN with spin–orbit coupling": {"resistivity_uohm_cm": {"295 K": {"along a": 21.1, "along c": 8.76, "mean": 14.4}, "373 K": {"along a": 27.3, "along c": 11.4, "mean": 18.7}, "673 K": {"along a": 50.6, "along c": 21.7, "mean": 35.1}}, "at_295_K": {"mean_free_path_nm": {"along a": 7.1, "along c": 8.71}, "current_weighted_mean_free_path_nm": {"along a": 8.18, "along c": 9.4}}, "on_the_0_K_Fermi_surface": {"electron_phonon_coupling": 0.383, "transport_coupling": {"along a": 0.437, "along c": 0.383}, "log_mean_phonon_meV": 16.9, "squared_plasma_energy_eV2": {"along a": 21.9, "along c": 47.5}}}}, "mean_resistivity_at_295_K": {"range_across_methods_as_percent_of_their_mean": 8.7, "over_copper's_in_the_same_functional": {"r²SCAN": 8.5, "PBEsol": 9.06, "RPBE": 8.24, "r²SCAN with spin–orbit coupling": 8.66}}, "convergence_in_r²SCAN_at_295_K": {"meshes": {"electrons": [20, 20, 20], "phonons": [4, 4, 4], "scattering": [16, 16, 16]}, "compared_with": "only a scattering mesh of half the divisions", "largest_change_of_the_resistivity_along_an_axis_percent": 0.1}, "run_times": ["r²SCAN relaxation of the crystal, with a search for lower electronic states, in the DFT code (5 atoms): 206 s on 32 vCPUs (AMD EPYC).", "PBEsol relaxation of the crystal, with a search for lower electronic states, in the DFT code (5 atoms): 156 s on 32 vCPUs (AMD EPYC).", "RPBE relaxation of the crystal, with a search for lower electronic states, in the DFT code (5 atoms): 160 s on 32 vCPUs (AMD EPYC).", "r²SCAN phonons and phonon-limited resistivity, in the DFT code, 2 runs (5 atoms): 1,190 to 1,366 s each on 32 vCPUs (AMD EPYC).", "PBEsol phonons and phonon-limited resistivity, in the DFT code, 2 runs (5 atoms): 487 to 569 s each on 32 vCPUs (AMD EPYC).", "RPBE phonons and phonon-limited resistivity, in the DFT code, 2 runs (5 atoms): 761 to 865 s each on 32 vCPUs (AMD EPYC).", "r²SCAN with spin–orbit coupling phonons and phonon-limited resistivity, in the DFT code, 2 runs (5 atoms): 398 to 412 s each on one H100."]}